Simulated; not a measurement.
{"series": "recombinative desorption, as the site changes (reaction: H* + H* → H₂(g); crystal: GaAs; face: (110); cover of the other sites: none)", "what_changes": "the site", "about": "These values are gathered from the members' own records, and the series may have further members that aren't given here. A pair of members is compared in the methods that have both. The methods disagree on it if two put it in opposite orders, each by more than any stated margin, and it's otherwise too close to tell if one is within that margin. Signs are counted likewise. A percentage is null where the mean size is within the margin. Agreement between methods doesn't show that they're right.", "quantities": [{"quantity": "the barrier from the lowest earlier minimum on the surface to the saddle, in eV", "methods_and_checks": ["Plane-wave PAW DFT on slabs in the DFT code, with no zero-point terms. A learned potential proposed the structures, r²SCAN+rVV10 converged them, and any other method is a single point on those. This sort of step missed our check against measurements. Against 6 measured barriers to the desorption of H₂ from Si, Ge and diamond, and of HCl and HBr from Ge, with zero-point terms added and the lowest of our mechanisms for each, r²SCAN+rVV10 was off by 0.33 eV on average (15% of their mean size), and too high in 4. On the same structures the error was 0.34 eV (15%) in HSE06-D3(BJ), 0.43 eV (19%) in rev-vdW-DF2, 0.49 eV (21%) in RPBE. Of 8 differences over 0.3 eV between those cases, r²SCAN+rVV10 had the right sign in 8, and was off by 0.63 eV (39%) on average. Most of the references rest on desorption peaks with an assumed prefactor, and are uncertain by about 15%. The largest misses, on diamond, are each for one mechanism. RPBE has no dispersion term, so can put a state that dispersion binds, as it does a large adsorbed molecule, far too high. The methods' agreement is therefore also counted without it."], "members": [{"member": "at two bonded surface atoms (Ga–H and As–H)", "note": "Its own record lists a doubt.", "r²SCAN+rVV10": 1.38, "HSE06-D3(BJ)": 1.45, "rev-vdW-DF2": 1.28, "RPBE": 1.28, "ωB97M-V": 1.64}, {"member": "at two top atoms that face each other across a trough (Ga–H and As–H)", "r²SCAN+rVV10": 0.66, "HSE06-D3(BJ)": 0.73, "rev-vdW-DF2": 0.54, "RPBE": 0.56, "ωB97M-V": 1.02}], "agreement": {"margin": 0.03, "all methods but RPBE": {"on_each_member's_sign": {"agree": 2, "disagree": 0}, "on_each_pair's_order": {"agree": 1, "disagree": 0}}, "all methods": {"on_each_member's_sign": {"agree": 2, "disagree": 0}, "on_each_pair's_order": {"agree": 1, "disagree": 0}}, "HSE06-D3(BJ) against r²SCAN+rVV10": {"on_each_member's_sign": {"agree": 2, "disagree": 0}, "on_each_pair's_order": {"agree": 1, "disagree": 0}, "mean_difference": 0.07, "mean_absolute_difference_as_percent_of_the_mean_size": 6.9, "mean_absolute_difference_in_changes_between_members_as_percent_of_their_mean_size": 0.0}, "rev-vdW-DF2 against r²SCAN+rVV10": {"on_each_member's_sign": {"agree": 2, "disagree": 0}, "on_each_pair's_order": {"agree": 1, "disagree": 0}, "mean_difference": -0.11, "mean_absolute_difference_as_percent_of_the_mean_size": 10.8, "mean_absolute_difference_in_changes_between_members_as_percent_of_their_mean_size": 2.8}, "ωB97M-V against r²SCAN+rVV10": {"on_each_member's_sign": {"agree": 2, "disagree": 0}, "on_each_pair's_order": {"agree": 1, "disagree": 0}, "mean_difference": 0.31, "mean_absolute_difference_as_percent_of_the_mean_size": 30.4, "mean_absolute_difference_in_changes_between_members_as_percent_of_their_mean_size": 13.9}, "RPBE against r²SCAN+rVV10": {"on_each_member's_sign": {"agree": 2, "disagree": 0}, "on_each_pair's_order": {"agree": 1, "disagree": 0}, "mean_difference": -0.1, "mean_absolute_difference_as_percent_of_the_mean_size": 9.8, "mean_absolute_difference_in_changes_between_members_as_percent_of_their_mean_size": 0.0}}}, {"quantity": "the largest rise on the whole way from the reactants to the products, any desorption included, in eV", "methods_and_checks": ["Plane-wave PAW DFT on slabs in the DFT code, with no zero-point terms. A learned potential proposed the structures, r²SCAN+rVV10 converged them, and any other method is a single point on those. This sort of step missed our check against measurements. Against 6 measured barriers to the desorption of H₂ from Si, Ge and diamond, and of HCl and HBr from Ge, with zero-point terms added and the lowest of our mechanisms for each, r²SCAN+rVV10 was off by 0.33 eV on average (15% of their mean size), and too high in 4. On the same structures the error was 0.34 eV (15%) in HSE06-D3(BJ), 0.43 eV (19%) in rev-vdW-DF2, 0.49 eV (21%) in RPBE. Of 8 differences over 0.3 eV between those cases, r²SCAN+rVV10 had the right sign in 8, and was off by 0.63 eV (39%) on average. Most of the references rest on desorption peaks with an assumed prefactor, and are uncertain by about 15%. The largest misses, on diamond, are each for one mechanism. RPBE has no dispersion term, so can put a state that dispersion binds, as it does a large adsorbed molecule, far too high. The methods' agreement is therefore also counted without it."], "members": [{"member": "at two bonded surface atoms (Ga–H and As–H)", "note": "Its own record lists a doubt.", "r²SCAN+rVV10": 1.38, "HSE06-D3(BJ)": 1.45, "rev-vdW-DF2": 1.28, "RPBE": 1.28, "ωB97M-V": 1.64}, {"member": "at two top atoms that face each other across a trough (Ga–H and As–H)", "r²SCAN+rVV10": 0.66, "HSE06-D3(BJ)": 0.73, "rev-vdW-DF2": 0.54, "RPBE": 0.56, "ωB97M-V": 1.02}], "agreement": {"margin": 0.03, "all methods but RPBE": {"on_each_member's_sign": {"agree": 2, "disagree": 0}, "on_each_pair's_order": {"agree": 1, "disagree": 0}}, "all methods": {"on_each_member's_sign": {"agree": 2, "disagree": 0}, "on_each_pair's_order": {"agree": 1, "disagree": 0}}, "HSE06-D3(BJ) against r²SCAN+rVV10": {"on_each_member's_sign": {"agree": 2, "disagree": 0}, "on_each_pair's_order": {"agree": 1, "disagree": 0}, "mean_difference": 0.07, "mean_absolute_difference_as_percent_of_the_mean_size": 6.9, "mean_absolute_difference_in_changes_between_members_as_percent_of_their_mean_size": 0.0}, "rev-vdW-DF2 against r²SCAN+rVV10": {"on_each_member's_sign": {"agree": 2, "disagree": 0}, "on_each_pair's_order": {"agree": 1, "disagree": 0}, "mean_difference": -0.11, "mean_absolute_difference_as_percent_of_the_mean_size": 10.8, "mean_absolute_difference_in_changes_between_members_as_percent_of_their_mean_size": 2.8}, "ωB97M-V against r²SCAN+rVV10": {"on_each_member's_sign": {"agree": 2, "disagree": 0}, "on_each_pair's_order": {"agree": 1, "disagree": 0}, "mean_difference": 0.31, "mean_absolute_difference_as_percent_of_the_mean_size": 30.4, "mean_absolute_difference_in_changes_between_members_as_percent_of_their_mean_size": 13.9}, "RPBE against r²SCAN+rVV10": {"on_each_member's_sign": {"agree": 2, "disagree": 0}, "on_each_pair's_order": {"agree": 1, "disagree": 0}, "mean_difference": -0.1, "mean_absolute_difference_as_percent_of_the_mean_size": 9.8, "mean_absolute_difference_in_changes_between_members_as_percent_of_their_mean_size": 0.0}}}, {"quantity": "the reaction energy, in eV", "methods_and_checks": ["Plane-wave PAW DFT on slabs in the DFT code, with no zero-point terms. A learned potential proposed the structures, r²SCAN+rVV10 converged them, and any other method is a single point on those. This sort of step missed our check against measurements. Against 6 measured barriers to the desorption of H₂ from Si, Ge and diamond, and of HCl and HBr from Ge, with zero-point terms added and the lowest of our mechanisms for each, r²SCAN+rVV10 was off by 0.33 eV on average (15% of their mean size), and too high in 4. On the same structures the error was 0.34 eV (15%) in HSE06-D3(BJ), 0.43 eV (19%) in rev-vdW-DF2, 0.49 eV (21%) in RPBE. Of 8 differences over 0.3 eV between those cases, r²SCAN+rVV10 had the right sign in 8, and was off by 0.63 eV (39%) on average. Most of the references rest on desorption peaks with an assumed prefactor, and are uncertain by about 15%. The largest misses, on diamond, are each for one mechanism. RPBE has no dispersion term, so can put a state that dispersion binds, as it does a large adsorbed molecule, far too high. The methods' agreement is therefore also counted without it."], "members": [{"member": "at two bonded surface atoms (Ga–H and As–H)", "note": "Its own record lists a doubt.", "r²SCAN+rVV10": 0.17, "HSE06-D3(BJ)": 0.22, "rev-vdW-DF2": 0.0, "RPBE": -0.18, "ωB97M-V": 0.23}, {"member": "at two top atoms that face each other across a trough (Ga–H and As–H)", "r²SCAN+rVV10": -0.2, "HSE06-D3(BJ)": -0.18, "rev-vdW-DF2": -0.32, "RPBE": -0.5, "ωB97M-V": -0.19}], "agreement": {"margin": 0.03, "all methods but RPBE": {"on_each_member's_sign": {"agree": 1, "disagree": 0, "too_close_to_tell": 1}, "on_each_pair's_order": {"agree": 1, "disagree": 0}}, "all methods": {"on_each_member's_sign": {"agree": 1, "disagree": 1}, "on_each_pair's_order": {"agree": 1, "disagree": 0}}, "HSE06-D3(BJ) against r²SCAN+rVV10": {"on_each_member's_sign": {"agree": 2, "disagree": 0}, "on_each_pair's_order": {"agree": 1, "disagree": 0}, "mean_difference": 0.035, "mean_absolute_difference_as_percent_of_the_mean_size": 18.9, "mean_absolute_difference_in_changes_between_members_as_percent_of_their_mean_size": 8.1}, "rev-vdW-DF2 against r²SCAN+rVV10": {"on_each_member's_sign": {"agree": 1, "disagree": 0, "too_close_to_tell": 1}, "on_each_pair's_order": {"agree": 1, "disagree": 0}, "mean_difference": -0.145, "mean_absolute_difference_as_percent_of_the_mean_size": 78.4, "mean_absolute_difference_in_changes_between_members_as_percent_of_their_mean_size": 13.5}, "ωB97M-V against r²SCAN+rVV10": {"on_each_member's_sign": {"agree": 2, "disagree": 0}, "on_each_pair's_order": {"agree": 1, "disagree": 0}, "mean_difference": 0.035, "mean_absolute_difference_as_percent_of_the_mean_size": 18.9, "mean_absolute_difference_in_changes_between_members_as_percent_of_their_mean_size": 13.5}, "RPBE against r²SCAN+rVV10": {"on_each_member's_sign": {"agree": 1, "disagree": 1}, "on_each_pair's_order": {"agree": 1, "disagree": 0}, "mean_difference": -0.325, "mean_absolute_difference_as_percent_of_the_mean_size": 175.7, "mean_absolute_difference_in_changes_between_members_as_percent_of_their_mean_size": 13.5}}}]}